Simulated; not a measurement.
{"formula": "MnCr(PO4)2", "space_group": "P1", "property": "effective masses", "method": {"name": "r²SCAN+U without spin–orbit coupling or phonons, as the bare bands' conductivity masses, averaged over each edge's carriers at 300 K", "program": "The DFT code and BoltzTraP2 26.3.1"}, "notes": ["A carrier's mass is the harmonic mean over directions.", "The distance to the next band is the least at one k-point, among the states within 0.1 eV of the edge.", "The moments are held in their order, which a real crystal may have lost at 300 K. Another order, even of nearly the same energy, can halve or double a heavy mass.", "Values are capped at 50 mₑ. A heavier mass is only rough, and the interpolation's noise can make it far too light.", "These masses can depend strongly on the U, and with the same U two codes differed by a quarter in one of our tests. Real carriers in such a crystal may hop as small polarons, which are left out.", "The remaining notes are on the crystal's structure and ground state.", "In our tests on oxides, the gap in r²SCAN with a U missed measured ones by 0.5 eV on average, and was about as often too wide as too narrow.", "r²SCAN+U can choose the wrong magnetic order, or give one to a crystal that really has none.", "With a U, an order of the d orbitals can distort a crystal far more than it really does."], "caution": "Some of these results are doubtful; see the notes after them.", "values": {"electron_mass_mₑ": 3.2, "electron_masses_by_direction_mₑ": {"at 2° from [11−1]": 1.3, "at 10° from [1−1−1]": 8.6, "at 10° from [1−11]": 27}, "electron_density_of_states_mass_mₑ": 4.8, "effective_density_of_conduction_states_at_300_K_per_cm3": 2.7e+20, "distance_to_the_next_conduction_band_of_its_spin_eV": 0.03, "hole_mass_mₑ": 14, "hole_masses_by_direction_mₑ": {"at 7° from b": 5.9, "at 7° from [10−1]": 27, "at 5° from [1−11]": "over 50"}, "hole_density_of_states_mass_mₑ": 8.9, "effective_density_of_valence_states_at_300_K_per_cm3": 6.6e+20, "distance_to_the_next_valence_band_of_its_spin_eV": 0.06}, "structure": {"cell": {"a": 8.191, "b": 8.252, "c": 8.415, "alpha": 61.4, "beta": 62.13, "gamma": 62.13}, "sites": [["Mn", "1a", 0, 0, 0], ["Mn", "1a", 0.207, 0.215, 0.215], ["Mn", "1a", 0.4902, 0.5081, 0.5018], ["Cr", "1a", 0.3485, 0.3594, 0.36], ["Cr", "1a", 0.7061, 0.7172, 0.7204], ["Cr", "1a", 0.8475, 0.8628, 0.8583], ["P", "1a", 0.0973, 0.8116, 0.4099], ["P", "1a", 0.2996, 0.6099, 0.9108], ["P", "1a", 0.4006, 0.1125, 0.8062], ["P", "1a", 0.5992, 0.9058, 0.313], ["P", "1a", 0.8075, 0.3995, 0.1053], ["P", "1a", 0.8895, 0.3194, 0.6088], ["O", "1a", 0.0222, 0.843, 0.2634], ["O", "1a", 0.0928, 0.7722, 0.9291], ["O", "1a", 0.0974, 0.3068, 0.465], ["O", "1a", 0.1679, 0.9723, 0.3666], ["O", "1a", 0.2451, 0.0401, 0.8396], ["O", "1a", 0.261, 0.6071, 0.4236], ["O", "1a", 0.2798, 0.4518, 0.1164], ["O", "1a", 0.328, 0.5458, 0.7591], ["O", "1a", 0.3653, 0.1812, 0.9572], ["O", "1a", 0.4194, 0.2686, 0.6003], ["O", "1a", 0.4385, 0.112, 0.2978], ["O", "1a", 0.4571, 0.6787, 0.8769], ["O", "1a", 0.5257, 0.7519, 0.3451], ["O", "1a", 0.6018, 0.4102, 0.2504], ["O", "1a", 0.6069, 0.9534, 0.7895], ["O", "1a", 0.6632, 0.8633, 0.4732], ["O", "1a", 0.7396, 0.3699, 0.5208], ["O", "1a", 0.7524, 0.9271, 0.1089], ["O", "1a", 0.7914, 0.608, 0.9514], ["O", "1a", 0.837, 0.4683, 0.6933], ["O", "1a", 0.8642, 0.2426, 0.0275], ["O", "1a", 0.8987, 0.1111, 0.7564], ["O", "1a", 0.9474, 0.7917, 0.6155], ["O", "1a", 0.9601, 0.3629, 0.1823]], "relaxed_in": "r²SCAN+U (U = 1.7 eV on Mn and 1 eV on Cr)", "starting_structure": "a calculated one from the Alexandria database"}, "ground_state": {"method": "r²SCAN+U", "program": "dft", "energy_above_hull_meV_per_atom": 79, "magnetic_order": "antiferromagnetic"}, "notes_on_the_results": {"notes": ["Holes: 5.91 mₑ at 7° from b, 26.7 at 7° from [10−1] and 390 at 5° from [1−11], with a harmonic mean of 14.3. Their density-of-states mass, with all bands and valleys, is 8.85 mₑ. At the edge's own wavevector, the next band of its spin lies 0.16 eV lower. Among the states within 0.1 eV of the edge, that vertical distance falls to about 0.06 eV.", "The gap of these bands, 1.19 eV, is well under HSE06's, 2.77, but HSE06 can overstate the gaps of such compounds, so either may be the nearer.", "The magnetic cell is twice as large as the crystal's primitive cell. That folds the bands, so the next band can be the same one, brought from another wavevector.", "The remaining notes are on the crystal's structure and ground state.", "The crystal's relaxation began in space group R3 with 36 atoms in the primitive cell, and didn't keep that symmetry.", "Another structure of this formula, one from the Materials Project in space group P2_1/m, lies 53 meV per atom below the crystal."], "on_the_method": {"known_error": "We have no test on magnets or on bands as narrow as its electrons' and holes', whose masses depend strongly on the functional and the U, and whose real carriers often hop as small polarons."}}, "run_times": {"this_property": ["r²SCAN+U single point with band energies, 10 runs (72 atoms, 72 k-points, spin-polarised): from 3.0 min (bands at 2 k-points) to 13 min (bands at 160 k-points) on 16 vCPUs, summing to 70 min.", "BoltzTraP2, band interpolation and Boltzmann transport (72 atoms, 16 bands, 525 irreducible k-points): 4 s on 4 vCPUs (AMD EPYC).", "Together these used 19 vCPU-hours."]}}